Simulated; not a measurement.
{"formula": "LiCuO", "space_group": "I4/mmm", "property": "dielectric response", "method": {"name": "r²SCAN perturbation theory, at 0 K", "program": "dft", "known_error": "In our tests against measurements, in r²SCAN, electronic permittivities over 5, in transition metals' compounds, were typically 16% too high (12 crystals), and static ones under 20 in those compounds were 13% off (10, mostly measured at room temperature)."}, "notes": ["In our tests on crystals that have gaps under 1.5 eV and no Pb or Bi, the electronic permittivity was up to 40% off.", "Our six compounds of Cu had electronic permittivities 15 to 38% too high.", "The indices and the reflectance, at normal incidence, hold well below the gap and above the vibrations, and the polarisability is by Clausius and Mossotti's relation. A single permittivity is a mean over directions, and the single index and the reflectance follow from the mean electronic permittivity. The principal indices are listed lowest first, and the birefringence is their spread.", "Tensors have x along a and y in the plane of a and b, and a Born tensor is that of the atom at its site's listed position, with a row for each direction of the field.", "The listed frequencies are harmonic, at Γ and transverse, with each degenerate set given once. Stability away from Γ wasn't calculated.", "The remaining notes are on the crystal's structure and ground state.", "r²SCAN puts Cu's and Ag's filled d levels too high, so such a compound's gap is typically 0.8 to 1.5 eV too narrow, and can close."], "values": {"static_permittivity": 7.9, "electronic_permittivity": 5.45, "ionic_permittivity": 2.44, "refractive_index": 2.34, "principal_refractive_indices": [2.239, 2.382, 2.382], "birefringence": 0.143, "reflectance_below_the_gap": 0.16, "electronic_polarisability_Å3_per_formula_unit": 4.8, "static_permittivity_tensor": [[8.64, 0, 0], [0, 8.64, 0], [0, 0, 6.42]], "electronic_permittivity_tensor": [[5.67, 0, 0], [0, 5.67, 0], [0, 0, 5.01]], "born_charges_e": [{"site": "Li", "mean": 1.09, "tensor": [[0.85, 0, 0], [0, 1.27, 0], [0, 0, 1.15]]}, {"site": "Cu", "mean": 0.58, "tensor": [[0.89, -0.68, 0], [-0.68, 0.89, 0], [0, 0, -0.05]]}, {"site": "O", "mean": -1.66, "tensor": [[-1.58, 0, 0], [0, -2.31, 0], [0, 0, -1.1]]}], "infrared_active_frequencies_cm-1": [161, 236, 329, 365, 528, 543, 588], "permittivity_that_each_adds": [0.01, 0.01, 0.4, 0.76, 0.46, 0.05, 0.76], "other_optical_frequencies_cm-1": [98, 98, 120, 127, 140, 147, 269, 276, 330, 369, 401, 465, 548, 562, 570, 579, 594, 627], "highest_polar_longitudinal_frequency_cm-1": 654}, "structure": {"cell": {"a": 8.394, "c": 3.824}, "sites": [["Li", "8i", 0.3518, 0, 0], ["Cu", "8h", 0.3412, 0.3412, 0], ["O", "8j", 0.1904, 0.5, 0]], "relaxed_in": "r²SCAN", "starting_structure": "a measured one from the Crystallography Open Database"}, "ground_state": {"method": "r²SCAN", "program": "dft", "energy_above_hull_meV_per_atom": 0, "magnetic_order": "none"}, "notes_on_the_results": {"notes": ["Of the 2.44 that the ions add to the mean permittivity, 0.76 comes from the vibration at 588 cm⁻¹ (kinetic energy 72% O and 27% Cu), 0.76 from that at 365 cm⁻¹ (94% Li) and 0.46 from that at 528 cm⁻¹ (67% Li and 33% O). The lowest vibration that adds 0.1 or more is at 329 cm⁻¹ (90% Li), and adds 0.40. The polar vibrations' mean frequency, weighted by what each adds and taken over inverse squares, is 426 cm⁻¹.", "The lowest optical vibration's kinetic energy is 99% Cu, and the highest one's 91% O.", "The structure's symmetry forbids piezoelectricity."]}, "run_times": {"this_property": ["r²SCAN DFPT Γ-point phonons, permittivity and Born charges with their ground state (12 atoms, 160 k-points, further k-points of its own for the field's response): 24 s on 16 vCPUs (AMD EPYC)."]}}